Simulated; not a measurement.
{"formula": "Mn5(HPO4)2(PO4)2·4H2O", "space_group": "C2/c", "property": "band gap and magnetic moments under pressure", "method": {"name": "r²SCAN+U (U = 1.7 eV on Mn), from cells of slightly less and more volume with the shape and atoms relaxed, at 0 K", "program": "dft", "known_error": "In our tests of r²SCAN on nine mostly stiff crystals without moments, the gap's dE/d ln V was on average 1.0 eV from the measured one and its dE/dP 7 meV per GPa, though a soft crystal's error per GPa can be many times that, and those tests say nothing of a magnet's slopes."}, "notes": ["The remaining notes are on the crystal's structure and ground state.", "In our tests on oxides of divalent Mn or Ni, the gap in r²SCAN with a U was mostly too narrow, by up to 1.8 eV.", "r²SCAN+U can choose the wrong magnetic order, or give one to a crystal that really has none."], "caution": "The crystal's structure or ground state is in some doubt; see the notes after the results.", "values": {"gap_slope_with_pressure_meV_per_GPa": 15.0, "gap_slope_with_log_volume_eV": -1.22, "least_direct_gap_slope_with_log_volume_eV": -1.44, "log_moment_slope_with_log_volume": 0.05, "hydrostatic_bulk_modulus_GPa": 81.5}, "structure": {"cell": {"a": 17.586, "b": 9.121, "c": 9.518, "beta": 96.47}, "sites": [["Mn", "4e", 0, 0.1033, 0.25], ["Mn", "8f", 0.1744, 0.0285, 0.8648], ["Mn", "8f", 0.1824, 0.4117, 0.8149], ["H", "8f", 0.0224, 0.2806, 1.0121], ["H", "8f", 0.0329, 0.4511, 0.8571], ["H", "8f", 0.0653, 0.4086, 0.2781], ["H", "8f", 0.2029, 0.3681, 0.5206], ["H", "8f", 0.2343, 0.1538, 0.5862], ["P", "8f", 0.0829, 0.1802, 0.5892], ["P", "8f", 0.1602, 0.2615, 0.1275], ["O", "8f", 0.0122, 0.2873, 0.5799], ["O", "8f", 0.0749, 0.2683, 0.1568], ["O", "8f", 0.0767, 0.0687, 0.7066], ["O", "8f", 0.077, 0.4865, 0.3485], ["O", "8f", 0.0837, 0.1079, 0.4441], ["O", "8f", 0.1555, 0.2711, 0.6314], ["O", "8f", 0.1633, 0.2368, 0.9668], ["O", "8f", 0.2007, 0.133, 0.2104], ["O", "8f", 0.2018, 0.4047, 0.1729], ["O", "8f", 0.2416, 0.4192, 0.47]], "relaxed_in": "r²SCAN+U (U = 1.7 eV on Mn)", "starting_structure": "a measured one from the Crystallography Open Database"}, "ground_state": {"method": "r²SCAN+U", "program": "dft", "energy_above_hull_meV_per_atom": 0, "band_gap_eV": 3.92, "magnetic_order": "ferrimagnetic", "kind_of_order_is_decided_in_this_method": false}, "notes_on_the_results": {"notes": ["With 2% less and more volume (steps of 0.02 in ln V), and the shape and atoms relaxed, in the same magnetic order, the pressure changes by +1.71 and −1.55 GPa, which is a bulk modulus of 81.5 GPa. Each 1% of volume changes a by 0.44%, b by 0.28% and c by 0.30%, and the angles too.", "The r²SCAN+U gap changes by +25 meV when squeezed and by −24 meV when stretched, so dE/d ln V is −1.22 eV and dE/dP is 15.0 meV per GPa.", "The least direct gap changes by +29 meV when squeezed and by −29 meV when stretched, so its dE/d ln V is −1.44 eV and its dE/dP is 17.6 meV per GPa.", "The integral of the spin density's size, which is 0.63 μB per atom, changes by −0.10% when squeezed and by +0.09% when stretched, so d ln m/d ln V is 0.05. The net moment doesn't change.", "The remaining notes are on the crystal's structure and ground state.", "The magnetic order is undecided, since the lowest states are too close to rank with confidence."]}, "run_times": {"this_property": ["r²SCAN+U relaxation in a fixed cell, 7 runs (78 atoms, 50 k-points, spin-polarised): from 92 s (4 steps) to 4.6 min (6 steps) on 16 vCPUs (Intel Xeon), summing to 23 min.", "r²SCAN+U single point with band energies, 3 runs (78 atoms, 50 k-points, bands at 27 k-points, spin-polarised): 86 s to 2.0 min each on 16 vCPUs (Intel Xeon), summing to 5.4 min.", "Together these used 7.5 vCPU-hours."]}}